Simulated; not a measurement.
{"formula": "K3CrW2O9", "space_group": "P-3m1", "property": "refractive index and optical absorption", "method": {"name": "r²SCAN+U by independent particles, moved to HSE06's gap, without excitons, local fields, phonons or spin–orbit coupling", "program": "dft", "known_error": "We have no test on magnets, and in our tests on 54 other crystals with direct gaps over 1.2 eV, it missed the refractive index measured below the gap by 3% on average."}, "notes": ["In a magnet one shift for all transitions is crude, and those within an ion's own shell, which colour many such crystals, are missing. If p, d or f levels of W form a band edge, spin–orbit coupling mixes them, which can brighten a weak or forbidden transition, though not one that parity forbids.", "Spin–orbit coupling, which is left out, narrows the band gap by an estimated 0.12 eV, and may move the onsets by as much.", "The onsets share the error of HSE06's gap. In our tests on 44 magnetic insulators of 3d metals, HSE06 missed the measured gap, mostly an edge of absorption, by 0.7 eV on average, and was usually too wide.", "The remaining notes are on the crystal's structure and ground state.", "In our tests on oxides, the gap in r²SCAN with a U missed measured ones by 0.5 eV on average, and was about as often too wide as too narrow.", "With spin–orbit coupling a gap in r²SCAN+U is usually too narrow, so it needn't be nearer the real one than the gap without.", "r²SCAN+U can choose the wrong magnetic order, or give one to a crystal that really has none."], "caution": "Some of these results are doubtful; see the notes after them.", "values": {"refractive_index_at_long_wavelengths": 2.26, "electronic_permittivity": 5.11, "refractive_index_at_589_nm": 2.37, "refractive_index_at_589_nm_by_polarisation": {"across c": 2.37, "along c": 2.35}, "birefringence_at_long_wavelengths": 0.027, "birefringence_at_589_nm": 0.032, "abbe_number": 15, "onset_of_direct_absorption_at_1_per_μm_eV": 3.81, "onset_above_band_gap_eV": 0.6, "onset_of_direct_absorption_at_10_per_μm_eV": 3.9, "direct_absorption_at_589_nm_per_μm": 0, "efficiency_of_an_ideal_solar_cell_0.5_μm_thick_by_direct_absorption_percent": 0.4}, "structure": {"cell": {"a": 5.524, "c": 6.773}, "sites": [["K", "1a", 0, 0, 0], ["K", "2d", "1/3", "2/3", 0.3326], ["Cr", "1b", 0, 0, 0.5], ["W", "2d", "1/3", "2/3", 0.8211], ["O", "3e", 0.5, 0, 0], ["O", "6i", 0.17, 0.83, 0.6716]], "relaxed_in": "r²SCAN+U (U = 1 eV on Cr and 3 eV on W)", "starting_structure": "a calculated one from the Alexandria database"}, "ground_state": {"method": "r²SCAN+U", "program": "dft", "energy_above_hull_meV_per_atom": 23, "magnetic_order": "antiferromagnetic"}, "notes_on_the_results": {"notes": ["Every transition is moved up by 0.99 eV, which makes the least direct gap 3.39 eV, as in HSE06. The band gap in HSE06 is 3.21 eV, and without phonons nothing is absorbed between the two.", "The transition across r²SCAN+U's least direct gap is forbidden or nearly so: its Kane energy 2|p|²/m is under 0.01 eV. The first transition at that point whose mean Kane energy is 1 eV or more lies 1.38 eV higher.", "Direct absorption that is under 1 per μm, but can still matter in a thick piece, begins at the least direct gap of 3.39 eV.", "The polarisations' onsets lie close together: their spread, from where one reaches 1 per μm to where all do, is 0.06 eV.", "Up to 10 eV, the mean ε₂, smoothed by 0.1 eV, has peaks of 5.2 at 4.1 eV, 7.8 at 6.3 eV and 2.2 at 8.9 eV.", "The order of its spins splits polarisations that the given structure makes alike, so the spread of the onsets is unsure, and the birefringence may owe something to that order.", "The remaining notes are on the crystal's structure and ground state.", "A non-collinear magnetic order, of which none was calculated, is likely to be lower."]}, "run_times": {"this_property": ["HSE06 single point with band energies (30 atoms, 18 k-points, bands at 6 k-points, spin-polarised): 84 s on 16 vCPUs (Intel Xeon).", "r²SCAN+U single point with independent-particle optics (30 atoms, 120 k-points, 60-point k-mesh for the optics, 234 bands, k·p interpolation between the k-points, spin-polarised): 2.6 min on 16 vCPUs (Intel Xeon).", "r²SCAN+U single point with independent-particle optics (30 atoms, 120 k-points, 1 k-point for the optics, 71 empty bands, spin-polarised): 1.8 min on 16 vCPUs (Intel Xeon).", "Together these used 92 vCPU-minutes."]}}